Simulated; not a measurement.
{"formula": "Tb2SiO4Se", "space_group": "Pbcm", "property": "orbital make-up of the electronic states", "method": {"name": "r²SCAN, with Löwdin's projections of the states", "program": "our DFT code", "known_error": "In our tests on 61 crystals, our DFT code and VASP agreed within 0.05 eV on a centre and 1 point on a share nine times in ten, but another choice of orbitals often changes a share by 10 to 60% of itself, and typically moves a centre by 0.1 eV, or by 0.3 for an early metal's d and 0.7 for a metal's p."}, "notes": ["Our DFT code projects the states on free atoms' orbitals, made orthogonal by Löwdin's method, and our own script averages over energy, so counts and shares are approximate.", "A shell's centre is the mean energy of the middle 80% of its filled states, over all its element's atoms, and its marks are the means around their 10% and 90% points. Its count includes its share of the bonds, so a formally empty shell has one too.", "What a shell has below the lowest energy that is counted, as in the 2s bands of N, O and F, is left out, so its count can be short.", "Energies are from the valence-band top, and states are counted down to −12 eV. A shell may have gaps between its marks, so its centre is a mean and needn't be a level. Weight in a distant band can pull a mark far out, and the centre too.", "The shares of the highest filled and the lowest empty state are means over any states that are degenerate with them. Those within 0.3 eV can differ, since a flatter band nearby can outweigh that state.", "The rest of the states lies in shells that aren't named, such as most elements' outer s, or in no orbital, as between the atoms. Most metals' empty p shells aren't projected on, so their neighbours' counts and shares take in part of that weight.", "The d shell of Tb is wide enough to take in part of the neighbours' states, so its weight in the filled states can be too high.", "These states are calculated without spin–orbit coupling, which would split Se 4p.", "The remaining notes are on the crystal's structure and ground state.", "Tb is calculated as trivalent, with its 4f electrons held in the core, so their moment and levels are left out. Its PAW file is pslibrary's, regenerated with an added f projector that was set by agreement with VASP.", "Tb's filled 4f level can really lie above the anions' bands, and narrow the gap greatly.", "The gap in r²SCAN is usually too narrow, unless a real 4f level lies inside it."], "structure": {"cell": {"a": 6.026, "b": 6.965, "c": 10.8}, "sites": [["Tb", "4c", 0.1079, 0.25, 0], ["Tb", "4d", 0.3691, 0.5302, 0.25], ["Si", "4c", 0.6122, 0.25, 0], ["O", "8e", 0.2254, 0.57, 0.0321], ["O", "8e", 0.4465, 0.239, 0.62], ["Se", "4d", 0.0763, 0.8773, 0.25]], "relaxed_in": "r²SCAN", "starting_structure": "a measured one from the Crystallography Open Database"}, "values": {"filled_shells": {"Tb 5d": {"electrons_per_atom": 1.3, "centre_eV": -4.67, "lower_mark_eV": -8.0, "upper_mark_eV": -1.6}, "Si 3p": {"electrons_per_atom": 0.9, "centre_eV": -6.84, "lower_mark_eV": -7.5, "upper_mark_eV": -5.5}, "O 2p": {"electrons_per_atom": 5.0, "centre_eV": -5.25, "lower_mark_eV": -7.6, "upper_mark_eV": -3.6}, "Se 4p": {"electrons_per_atom": 4.8, "centre_eV": -1.75, "lower_mark_eV": -3.4, "upper_mark_eV": -0.7}}, "shares_within_0.3_eV_of_the_valence_band_top_percent": {"Se 4p": 85, "Tb 5d": 9, "O 2p": 3, "the rest": 3}, "shares_within_0.3_eV_of_the_conduction_band_bottom_percent": {"Tb 5d": 80, "O 2p": 4, "Se 4p": 1, "Si 3p": 1, "the rest": 14}, "shares_of_the_highest_filled_state_percent": {"Se 4p": 85, "Tb 5d": 9, "O 2p": 4, "the rest": 2}, "shares_of_the_lowest_empty_state_percent": {"Tb 5d": 85, "O 2p": 4, "Se 4p": 2, "the rest": 9}}, "ground_state": {"method": "r²SCAN", "program": "our DFT code", "energy_above_hull_meV_per_atom": 0, "magnetic_order_without_4f_moments": "none"}, "run_times": {"this_property": ["Our DFT code, r²SCAN single point with density of states (32 atoms, 48 k-points, 432-point k-mesh for the density of states): 54 s on 16 vCPUs (AMD EPYC)."]}}